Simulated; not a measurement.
{"reaction": "[Fe(H₂O)₆]³⁺ + CH₅N ⇌ [Fe(CH₅N)(H₂O)₅]³⁺ + H₂O", "what": "Binding of CH₅N, to give Fe(III) with 1 × methylamine, at a net charge of +3", "ligand": {"name": "methylamine", "as_a_neutral_molecule": "CH₅N", "SMILES_without_its_movable_protons,_and_with_its_donors_numbered": "C[NH2:1]"}, "about": "An equilibrium in water at 25 °C and infinite dilution, of the sort that decides what wet etches, cleans and polishes dissolve and keep in solution. A complex here has one central atom, and is given in its lowest form found, with whatever number of bound waters that has. Ions and ligands are crossed to fill series, so many of these species would really precipitate, polymerise or react further, or form too slowly to be seen, and none of that is considered.", "series": ["Binding of CH₅N, to give M(III) with 1 × methylamine, at a net charge of +3", "Binding of L, with a charge of 0, to give Fe(III) with 1 × L, at a net charge of +3", "Binding of CH₅N, to give Fe(III) with n × methylamine, at a net charge of +3"], "method": {"solvent": "There are two models of the water, both inside a continuum. The fuller one gives each solute 12 explicit outer waters, beyond any that are bound to its centre. The other has no outer waters. The continuum has no hydrogen bonds, and hydrates small or highly charged ions too weakly, so without outer waters a reaction that neutralises charge is often too favourable by many powers of ten.", "structures": "The learned potential OrbMol-v2, with a cheap continuum and corrections from DFT, searched the number of bound waters, the donors, the protons' places, the shape and the conformation. The lowest forms were then relaxed in B3LYP-D4 by PySCF, in C-PCM water with SMD's radii, with def2-SVP on H to F, def2-TZVP on heavier atoms (less the main groups' f functions), and diffuse functions on N, chalcogens and halogens. They were ranked by their free energy in ωB97M-V, the main method, less 8 kJ/mol for each bound water, which is our estimate of its gain from outer waters. The lowest was given outer waters, as were any close second and any likely form with one or two more bound waters, which may last only among outer ones. The lowest of those was then taken, by that method and the potential's vibrations, or by DFT's own where those were in doubt. It's used in every method. The model with no outer waters uses the form from which that cluster was begun, which needn't be its own lowest. Except under its clusters, a species is described below as it is with no outer waters.", "outer_waters": "The learned potential searched about 250 arrangements of the outer waters on that form, and B3LYP-D4 relaxed the whole of the likeliest cluster in which the solute keeps its protons and ligands. Its vibrations are from one-sided differences of DFT's forces, less the potential's estimate of their anharmonic error. A solute X has the chemical potential of X(H₂O)₁₂, less that of (H₂O)₁₂ at a twelfth of the liquid's concentration. One minimum so stands for the liquid's many arrangements. Bound waters may come off as it relaxes, which leaves more than 12 outer ones, and those further ones are subtracted at water's own chemical potential. The solute's conformation isn't searched again among the waters, so it may keep an inner hydrogen bond that they would really open. A free ligand, or an ion with only water's ligands, usually has the mean of two or three independent searches. Any CCSD(T) value with outer waters is ωB97M-V's, plus what CCSD(T) changes in the reaction without them, in which each proton is for this counted as H₃O⁺ less H₂O. There is none if a species has another form among the waters.", "free_energies": "All methods share the terms for nuclear motion: a rigid rotor with B3LYP-D4's unscaled harmonic vibrations, from differences of its forces, with Grimme's free-rotor entropy for modes under about 100 cm⁻¹. Small imaginary wavenumbers, which waters' nearly free turns often give, count as real. The terms include the spin's multiplicity and the symmetry number, which for a complex and its clusters is that of its donors on the nearest ideal polyhedron, halved if it's chiral and its ligand isn't. A linear complex has the whole molecule's, if that is larger. Other forms, conformers and orbital degeneracy aren't counted. Solutes are at 1 mol/L, and water is the pure liquid.", "stand_ins": "So it searched again, with a closed-shell element standing in for the centre, for the forms of [Fe(CH₅N)(H₂O)₅]³⁺. DFT relaxed both results with the real element, and the second was taken if it was clearly lower or a new form.", "energies": "Final energies are single points by PySCF, in the def2-TZVPD basis with density fitting, in SMD's continuum of water at 25 °C, with SMD18's radii for Br and I and at least 2 Å for each metal. Elements past Kr have def2's scalar-relativistic core potentials, and there is no other relativity, no spin–orbit coupling and no counterpoise correction. The second continuum is C-PCM, with 1.2 times the van der Waals radii (1.32 Å for H, and at least 2.4 Å for metals) and no surface tensions. The values in a vacuum are on the same structures. There most ions with two or more negative charges don't bind their last electrons, which only the basis holds in. Open shells are unrestricted. Several fillings of the centre's open shell were tried where its levels lie close.", "water": "With outer waters, a water molecule's chemical potential is the step from (H₂O)₁₂ to (H₂O)₁₃, by the means of about 16 searches of each. Without them, it's that of one molecule in the continuum, at 55.34 mol/L.", "properties": "Charges, spins and Wiberg's bond orders are of ωB97M-V's orbitals in SMD, in intrinsic atomic orbitals that are built on the free atoms' Hartree–Fock orbitals. The frontier levels are that calculation's too, where the lowest empty one is often a diffuse state, and the dipole is about the centre of mass.", "tests": "Of 464 species that were searched again with twice the starts, 13 came out over 14 kJ/mol lower with outer waters, which is 2.5 powers of ten in a constant, and 13 as much higher. The largest fall was 25 kJ/mol. Of 925 searches of outer waters on ions that had several, 1 ended over 25 kJ/mol above their middle one, or the lower of two. Such a stray is left out, but wouldn't be noticed in a complex with a ligand, which nearly always has only one. In 189 reactions with no outer waters, ωB97M-V/def2-QZVPPD was 2.9 kJ/mol from the main method on average (4.2% of their free energies' mean size). In 189 reactions with no outer waters, ωB97M-V by Psi4 was 0.9 kJ/mol from the main method on average (1.3% of their free energies' mean size).", "runs": "The runs below include those on rival forms, whose warnings needn't apply to the forms that are used."}, "results": [{"model": "with 12 outer waters", "equation": "[Fe(H₂O)₆]³⁺ + CH₅N ⇌ [Fe(CH₅N)(H₂O)₅]³⁺ + H₂O", "known_error": "Against 553 binding constants that were measured, or follow from measured constants, ωB97M-V's values with 12 outer waters were 2.5 powers of ten off on average (50% of their mean size), with a mean error of +1.8. The other methods' average misses were: PBE0-D3(BJ) 3.3, r²SCAN-D4 2.9, CCSD(T) 2.5 (on 131). Between like-charged cases that differ only in the ion or the ligand, the 2741 changes were off by 67% of their measured mean size, and 92% of the 1754 of a power of ten or more had the right sign. Within one oxidation state, the 2708 changes were off by 67% of their measured mean size, and 92% of the 1736 of a power of ten or more had the right sign. The check of ωB97M-V, whose marks were 2 powers of ten, 50% and 85%, was missed. For the 270 with a ligand that we class, like this one, as binding by one donor, the mean error was +0.3, with a standard deviation of 1.9. For the 19 with this ion, the mean error was +2.4, with a standard deviation of 4.2. For the 2 with this ligand, the mean error was +2.9. Too few have this case's charges to give an error for those.", "scatter": "Independent searches of one solute's outer waters scatter by about 6 kJ/mol, which here is a standard deviation of about 1.3 in the value.", "log₁₀ K of binding": {"ωB97M-V": 2.6, "PBE0-D3(BJ)": 2.5, "r²SCAN-D4": 1.9}, "agreement": "The 3 methods agree in sign, and span 0.7, or 27% of ωB97M-V's value. They share the structures and the model of the water, whose errors aren't in that spread."}, {"model": "with no outer waters", "equation": "[Fe(H₂O)₆]³⁺ + CH₅N ⇌ [Fe(CH₅N)(H₂O)₅]³⁺ + H₂O", "known_error": "Against 553 binding constants that were measured, or follow from measured constants, ωB97M-V's values with no outer waters were 9.3 powers of ten off on average (185% of their mean size), with a mean error of +9.3. The other methods' average misses were: PBE0-D3(BJ) 10.0, r²SCAN-D4 10.1, LC-ωPBE-D3(BJ) 10.4, CCSD(T) 9.1 (on 188). Between like-charged cases that differ only in the ion or the ligand, the 2741 changes were off by 121% of their measured mean size, and 93% of the 1754 of a power of ten or more had the right sign. Within one oxidation state, the 2708 changes were off by 120% of their measured mean size, and 93% of the 1736 of a power of ten or more had the right sign. The check of ωB97M-V, whose marks were 2 powers of ten, 50% and 85%, was missed. For the 270 with a ligand that we class, like this one, as binding by one donor, the mean error was +6.9, with a standard deviation of 5.1. For the 19 with this ion, the mean error was +18.2, with a standard deviation of 9.7. For the 2 with this ligand, the mean error was +3.0. Too few have this case's charges to give an error for those.", "log₁₀ K of binding": {"ωB97M-V": 6.6, "PBE0-D3(BJ)": 7.5, "r²SCAN-D4": 6.7, "LC-ωPBE-D3(BJ)": 8.0}, "agreement": "The 4 methods agree in sign, and span 1.4, or 21% of ωB97M-V's value. They share the structures and the model of the water, whose errors aren't in that spread.", "in_another_continuum": {"ωB97M-V in C-PCM": 8.2}}], "free_energy's_parts_kJ_per_mol": {"ωB97M-V energy in a vacuum": -101.4, "ωB97M-V SMD solvation": 49.4, "B3LYP-D4 nuclear motion, with spin and symmetry": 14.1, "total with no outer waters": -37.9, "ωB97M-V change to the model with outer waters": 23.1, "total with 12 outer waters": -14.8}, "species": [{"species": "[Fe(H₂O)₆]³⁺", "spin": "sextet", "spins_tried": ["sextet"], "ωB97M-V_⟨S²⟩": 8.754, "coordination_number": 6, "shape": "octahedral", "bonds_to_the_centre": [{"donor": "H₂O", "B3LYP-D4_lengths_Å": [2.031, 2.032, 2.033, 2.034, 2.035, 2.036], "ωB97M-V_bond_orders": [0.27, 0.26, 0.27, 0.27, 0.27, 0.27]}], "ωB97M-V_charges_e": {"Fe": 2.03, "H₂O, on average": 0.16}, "ωB97M-V_spin_on_the_centre": 4.42, "most_positive_proton": {"on": "O", "ωB97M-V_charge_e": 0.46, "B3LYP-D4_bond_length_Å": 0.974}, "ωB97M-V_levels_eV": {"highest filled": -12.939, "lowest empty": -2.692}, "ωB97M-V_dipole_D": 3.85, "ωB97M-V_SMD_solvation_energy_kJ_per_mol": -1959.8, "B3LYP-D4_zero_point_energy_kJ_per_mol": 389.2, "symmetry_number": 24, "searched": {"relaxations by the learned potential": 264, "constitutions ranked by DFT": 7, "forms that DFT began to relax": 4}, "its_clusters_with_outer_waters": [{"hydrogen_bonds_given_to_the_outer_waters": 12, "hydrogen_bonds_taken_from_them": 2, "ωB97M-V_charge_on_them_e": 1.03, "B3LYP-D4_bonds_to_the_centre_Å": {"H₂O": [2.023, 2.024, 2.038, 2.044, 2.055, 2.057]}, "ωB97M-V_chemical_potential_less_that_with_no_outer_waters_kJ_per_mol": -102.1}, {"hydrogen_bonds_given_to_the_outer_waters": 12, "hydrogen_bonds_taken_from_them": 1, "ωB97M-V_charge_on_them_e": 1.04, "B3LYP-D4_bonds_to_the_centre_Å": {"H₂O": [2.01, 2.022, 2.025, 2.03, 2.066, 2.083]}, "ωB97M-V_chemical_potential_less_that_with_no_outer_waters_kJ_per_mol": -101.3}, {"hydrogen_bonds_given_to_the_outer_waters": 12, "hydrogen_bonds_taken_from_them": 1, "ωB97M-V_charge_on_them_e": 1.06, "B3LYP-D4_bonds_to_the_centre_Å": {"H₂O": [2.021, 2.022, 2.025, 2.046, 2.066, 2.074]}, "ωB97M-V_chemical_potential_less_that_with_no_outer_waters_kJ_per_mol": -102.6}]}, {"species": "CH₅N", "spin": "singlet", "most_positive_proton": {"on": "N", "ωB97M-V_charge_e": 0.294, "B3LYP-D4_bond_length_Å": 1.022}, "ωB97M-V_most_negative_donor's_charge_e": -0.73, "ωB97M-V_levels_eV": {"highest filled": -9.312, "lowest empty": 1.459}, "ωB97M-V_dipole_D": 1.86, "ωB97M-V_SMD_solvation_energy_kJ_per_mol": -15.6, "B3LYP-D4_zero_point_energy_kJ_per_mol": 166.5, "symmetry_number": 1, "searched": {"relaxations by the learned potential": 88, "constitutions ranked by DFT": 1, "forms that DFT began to relax": 2}, "its_clusters_with_outer_waters": [{"hydrogen_bonds_given_to_the_outer_waters": 1, "hydrogen_bonds_taken_from_them": 1, "ωB97M-V_charge_on_them_e": -0.14, "ωB97M-V_chemical_potential_less_that_with_no_outer_waters_kJ_per_mol": 17.2}, {"hydrogen_bonds_given_to_the_outer_waters": 1, "hydrogen_bonds_taken_from_them": 1, "ωB97M-V_charge_on_them_e": -0.12, "ωB97M-V_chemical_potential_less_that_with_no_outer_waters_kJ_per_mol": 16.0}, {"hydrogen_bonds_given_to_the_outer_waters": 0, "hydrogen_bonds_taken_from_them": 1, "ωB97M-V_charge_on_them_e": -0.13, "ωB97M-V_chemical_potential_less_that_with_no_outer_waters_kJ_per_mol": 8.6}]}, {"species": "[Fe(CH₅N)(H₂O)₅]³⁺", "spin": "sextet", "spins_tried": ["sextet"], "ωB97M-V_⟨S²⟩": 8.754, "coordination_number": 6, "shape": "octahedral", "opposite_each_other": ["H₂O and H₂O", "H₂O and H₂O", "H₂O and amine N of CH₅N"], "bonds_to_the_centre": [{"donor": "amine N of CH₅N", "B3LYP-D4_lengths_Å": [2.103], "ωB97M-V_bond_orders": [0.35]}, {"donor": "H₂O", "B3LYP-D4_lengths_Å": [2.042, 2.045, 2.046, 2.052, 2.076], "ωB97M-V_bond_orders": [0.26, 0.26, 0.25, 0.25, 0.22]}], "ωB97M-V_charges_e": {"Fe": 1.99, "CH₅N": 0.24, "H₂O, on average": 0.15}, "ωB97M-V_spin_on_the_centre": 4.39, "most_positive_proton": {"on": "O", "ωB97M-V_charge_e": 0.459, "B3LYP-D4_bond_length_Å": 0.974}, "ωB97M-V_levels_eV": {"highest filled": -11.437, "lowest empty": -2.494}, "ωB97M-V_dipole_D": 1.83, "ωB97M-V_SMD_solvation_energy_kJ_per_mol": -1895.2, "B3LYP-D4_zero_point_energy_kJ_per_mol": 501.1, "symmetry_number": 4, "searched": {"relaxations by the learned potential": 396, "constitutions ranked by DFT": 12, "forms that DFT began to relax": 12}, "other_forms": [{"form": "[Fe(CH₅N)(H₂O)₆]³⁺", "spin": "sextet", "shape": "pentagonal bipyramidal", "donors": {"amine N of CH₅N": 1, "H₂O": 6}, "free_energy_above_it_with_no_outer_waters_kJ_per_mol": {"ωB97M-V": 39.1, "PBE0-D3(BJ)": 43.6, "r²SCAN-D4": 31.4, "LC-ωPBE-D3(BJ)": 46.8}}], "B3LYP-D4_harmonic_wavenumbers_cm⁻¹": "19i 77 91 96 118 127 136 146 149 152 165 173 178 197 209 230 237 289 300 327 335 339 370 393 421 433 436 443 623 637 644 652 674 705 1013 1026 1052 1238 1324 1432 1446 1456 1558 1564 1566 1569 1588 1594 3055 3148 3175 3441 3506 3702 3707 3709 3714 3722 3780 3784 3788 3790 3802", "B3LYP-D4_atoms_Å": "Fe 0.000 0.000 0.000; C -0.513 2.965 0.734; N -1.111 1.611 0.770; H -1.223 3.701 1.138; H -0.268 3.226 -0.303; H 0.403 2.973 1.336; H -1.349 1.358 1.737; H -2.001 1.607 0.258; O 0.631 -0.552 1.862; O -1.635 -1.229 0.166; O 1.754 1.028 -0.217; O 0.988 -1.634 -0.814; O -0.585 0.542 -1.884; H 1.104 -1.400 1.945; H 0.046 -0.471 2.636; H -1.956 -1.474 1.052; H -2.417 -1.049 -0.386; H 1.805 1.719 -0.901; H 2.186 1.381 0.581; H 1.757 -1.490 -1.393; H 0.473 -2.367 -1.192; H -0.686 1.479 -2.132; H -0.156 0.092 -2.634", "its_clusters_with_outer_waters": [{"hydrogen_bonds_given_to_the_outer_waters": 12, "hydrogen_bonds_taken_from_them": 2, "ωB97M-V_charge_on_them_e": 0.87, "B3LYP-D4_bonds_to_the_centre_Å": {"amine N of CH₅N": [2.133], "H₂O": [2.017, 2.035, 2.044, 2.054, 2.077]}, "ωB97M-V_chemical_potential_less_that_with_no_outer_waters_kJ_per_mol": -74.0}], "the_first_cluster's_B3LYP-D4_atoms_Å": "Fe 0.000 0.000 0.000; C -0.946 2.638 1.425; N -1.382 1.306 0.965; H -1.777 3.174 1.908; H -0.589 3.225 0.570; H -0.125 2.527 2.145; H -1.742 0.764 1.759; H -2.167 1.403 0.310; O 0.576 -0.797 1.804; O -1.483 -1.364 -0.100; O 1.520 1.361 0.124; O 1.266 -1.216 -1.029; O -0.584 0.699 -1.867; H 0.777 -1.788 1.771; H -0.143 -0.711 2.496; H -1.662 -2.049 0.605; H -2.175 -1.401 -0.815; H 1.805 1.725 -0.763; H 2.307 1.052 0.636; H 2.205 -1.383 -0.738; H 0.886 -2.081 -1.341; H -1.508 1.086 -1.877; H -0.598 -0.043 -2.533; O 3.726 -1.768 -0.163; H 3.743 -1.149 0.606; H 4.458 -1.503 -0.740; O -0.813 -1.440 -3.524; H -0.625 -1.392 -4.474; H -0.320 -2.214 -3.188; O 2.460 -4.247 -0.262; H 3.026 -5.033 -0.206; H 3.063 -3.470 -0.247; O 0.929 -3.394 1.866; H 1.377 -3.648 2.710; H 1.457 -3.790 1.133; O -3.122 1.388 -1.653; H -3.410 0.478 -1.891; H -3.553 1.981 -2.287; O 2.142 -4.075 4.220; H 2.648 -3.343 4.606; H 1.502 -4.317 4.908; O -3.183 -1.322 -2.146; H -2.488 -1.463 -2.830; H -3.849 -2.014 -2.277; O 0.354 -3.577 -1.901; H 1.103 -4.015 -1.432; H -0.438 -3.833 -1.401; O 3.239 0.086 1.782; H 2.405 -0.241 2.179; H 3.767 0.454 2.507; O -1.759 -3.104 1.872; H -0.820 -3.418 1.899; H -2.320 -3.889 1.792; O 1.761 2.270 -2.345; H 2.394 1.826 -2.932; H 0.909 1.811 -2.495; O -1.595 -0.748 3.319; H -1.551 -0.807 4.285; H -1.849 -1.643 3.003"}], "run_times": ["a search by a learned potential (OrbMol-v2, with a cheap continuum), with single points by B3LYP-D4 in C-PCM water in PySCF, 3 runs (3 to 22 atoms): 18 to 140 s each on 8 vCPUs (AMD EPYC, Intel Xeon).", "relaxation of the likeliest forms by B3LYP-D4 in C-PCM water, in PySCF, 3 runs (22 to 26 atoms): 554 to 849 s each on 8 vCPUs (AMD EPYC, Intel Xeon).", "a search by a learned potential (OrbMol-v2, with a cheap continuum), with single points and forces by B3LYP-D4 in C-PCM water in PySCF, 3 runs (22 to 26 atoms): 166 to 370 s each on 8 vCPUs (AMD EPYC).", "relaxation of the likeliest forms by B3LYP-D4 in C-PCM water, in PySCF, 2 runs (3 to 7 atoms): 17 to 32 s each on 4 vCPUs (AMD EPYC).", "vibrations by B3LYP-D4 in C-PCM water, in PySCF, 2 runs (3 to 7 atoms): 5 to 25 s each on 4 vCPUs (AMD EPYC).", "def2-TZVPD single points in PySCF, in four functionals in SMD water, and in ωB97M-V also in C-PCM and a vacuum, 9 runs (3 to 26 atoms): 11 to 1,390 s each on 4 vCPUs (AMD EPYC, Intel Xeon).", "vibrations by B3LYP-D4 in C-PCM water, in PySCF, 3 runs (19 to 26 atoms): 302 to 1,006 s each on 16 vCPUs (AMD EPYC, Intel Xeon).", "a search of outer waters by a learned potential (OrbMol-v2, with a cheap continuum), 7 runs (43 to 59 atoms): 645 to 1,115 s each on 32 vCPUs (AMD EPYC).", "relaxation with outer waters by B3LYP-D4 in C-PCM water, in PySCF, 7 runs (43 to 59 atoms): 284 to 2,335 s each on 16 vCPUs (AMD EPYC, Intel Xeon).", "vibrations with outer waters by B3LYP-D4 in C-PCM water, in PySCF, 16 runs (43 to 59 atoms): 957 to 2,495 s each on 32 vCPUs (AMD EPYC, Intel Xeon).", "def2-TZVPD single points in PySCF, in three functionals in SMD water, 3 runs (55 atoms): 1,292 to 1,897 s each on 16 vCPUs (AMD EPYC).", "def2-TZVPD single points in PySCF, in three functionals in SMD water, 3 runs (43 atoms): 706 to 747 s each on 8 vCPUs (AMD EPYC).", "a search by a learned potential (OrbMol-v2, with a cheap continuum and a closed-shell stand-in for the centre), with single points and forces by B3LYP-D4 in C-PCM water in PySCF (26 atoms): 218 s on 8 vCPUs (Intel Xeon).", "def2-TZVPD single points in PySCF, in three functionals in SMD water (59 atoms): 1,085 s on 32 vCPUs (AMD EPYC)."]}